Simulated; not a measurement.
{"formula": "LaPt2", "space_group": "Fd-3m", "property": "relaxed structure and ground state", "method": {"name": "rVV10", "program": "VASP 6.6.1", "in_general": "The crystal is relaxed with density functional theory in VASP, a plane-wave PAW code, using rVV10, a nonlocal van der Waals functional, with spin. DFT starts from a learned potential's guess (PET-MAD or PET-OMat) where that lies near the starting structure, and from the starting structure too where the guess goes far. A few collinear magnetic orders are tried wherever a moment survives, and the relaxation keeps the starting symmetry unless such an order lowers it. All this is at 0 K, for perfectly ordered crystals, without zero-point energy, spin–orbit coupling or a Hubbard U. VASP gives the energies, forces and stresses, and our own optimiser moves the atoms and the cell, with the stress corrected for the finite cutoff."}, "structure": {"origin_choice": 2, "cell": {"a": 7.952}, "sites": [["La", "8a", 0.125, 0.125, 0.125], ["Pt", "16d", 0.5, 0.5, 0.5]], "relaxed_in": "rVV10", "starting_structure": "a measured one from the Crystallography Open Database", "before_relaxation": {"space_group": "Fd-3m", "origin_choice": 2, "cell": {"a": 7.781}, "sites": [["La", "8a", 0.125, 0.125, 0.125], ["Pt", "16d", 0.5, 0.5, 0.5]]}}, "values": {"volume_Å3_per_atom": 20.95, "density_g_per_cm3": 13.98, "formation_energy_eV_per_atom": -1.068, "band_gap_eV": 0.0, "magnetic_order": "none"}, "measured": ["Measured at an unlisted temperature: a = 7.781 Å (Erdmann and Keller, Journal of Solid State Chemistry 7, 40, 1973; COD 1523578). The relaxed volume is 6.7% larger."], "notes_on_the_results": {"notes": ["Relaxed LaPt₂: space group Fd-3m, 6 atoms in the primitive cell, 20.95 Å³ per atom, 13.98 g/cm³", "Neighbours: La has 12 Pt at 3.30 Å and 4 La at 3.44 Å. Pt has 6 Pt at 2.81 Å and 6 La at 3.30 Å [icosahedron].", "Formation energy: −1.068 eV per atom, from double hcp La (space group P6_3/mmc) and fcc Pt (space group Fm-3m).", "Magnetism: no moments. No lower state came from starting with parallel spins.", "Band gap (rVV10): none, so it is a metal. The density of states at the Fermi level, averaged over about 0.1 eV, is 0.32 per eV per atom."]}, "run_times": {"this_calculation": ["VASP, rVV10 single point, 4 runs (6 atoms): from 32 s (6×6×6 k-mesh, light settings) to 83 s (6×6×6 k-mesh, spin-polarised, light settings) on 16 vCPUs, summing to 3.5 min.", "The learned potential PET-OMat, finite-difference Hessian to precondition DFT's relaxation (6 atoms): 9 s on 4 vCPUs (AMD EPYC).", "VASP, rVV10 relaxation (6 atoms, 6×6×6 k-mesh, 3 steps): 1.8 min on 16 vCPUs (AMD EPYC).", "VASP, rVV10 single point with band energies (6 atoms, 7×7×7 k-mesh, bands at 45 k-points): 80 s on 16 vCPUs (AMD EPYC).", "Together these used 1.8 vCPU-hours."]}}